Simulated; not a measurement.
{"formula": "Ba3(SeO3)2I2", "space_group": "C2/c", "property": "relaxed structure and formation energy", "method": {"name": "r²SCAN", "program": "dft", "known_error": "On oxides and halides in our tests, it missed measured formation enthalpies by 0.07 eV per atom and volumes by 1% on average. Its competing phases and elements may have used any of our builds. Put on one zero, their energies agreed within 0.13 meV per atom in nine of ten, but about one magnetic run in fifty ended in another state."}, "notes": ["A learned potential took the relaxation's first steps, and DFT finished it. No distortion of lower symmetry was looked for, except any that an order of spins or orbitals brings, so the crystal may be unstable against one.", "The values with spin–orbit coupling rest on a further run, with no atom moved. All the others leave it out.", "The hull is built from a list of measured and predicted phases of these elements, in the same method. Most of those were relaxed by a learned potential and then loosely by DFT, which in a few left the potential's cell as it was.", "A label such as Ba1 counts that element's sites, in the structure's order.", "The formation energy is relative to bcc Ba, trigonal Se, solid I₂ and O₂ molecules.", "Our list of phases has no other structure of this formula, so none was compared.", "The gap in r²SCAN is typically 20 to 30% too narrow, by our tests.", "With spin–orbit coupling a gap in r²SCAN is usually too narrow, so it needn't be nearer the real one than the gap without."], "caution": "Some of these results are doubtful; see the notes after them.", "values": {"formation_energy_eV_per_atom": -2.073, "energy_above_hull_meV_per_atom": 0, "cohesive_energy_eV_per_atom": 4.44, "band_gap_eV": 4.45, "gap_is_direct": false, "least_direct_gap_eV": 4.58, "density_g_per_cm3": 4.81, "volume_Å3_per_atom": 24.44, "magnetic_order": "none", "formation_energy_with_spin_orbit_eV_per_atom": -2.068, "band_gap_with_spin_orbit_eV": 4.33, "least_direct_gap_with_spin_orbit_eV": 4.49, "dimensions_of_bonding": 3, "is_polar": false, "nearest_neighbours_Å": {"Se–O": 1.68, "Ba–O": 2.67, "Ba–I": 3.49}, "neighbours": {"Ba1": "6 O (2 at 2.75, 2 at 2.78 and 2 at 2.97 Å) and 2 I at 3.61 Å [2 more O at 3.68 Å]", "Ba2": "5 O at 2.67 to 2.84 Å and 3 I (1 at 3.49, 1 at 3.55 and 1 at 3.62 Å) [BaO₅I₃ square antiprism]", "Se": "3 O (1 at 1.68, 1 at 1.73 and 1 at 1.74 Å) [SeO₃ trigonal pyramid]", "I": "4 Ba at 3.49 to 3.62 Å", "O1": "1 Se at 1.68 Å and 2 Ba at 2.67 and 2.97 Å", "O2 and O3": "1 Se at 1.73 to 1.74 Å and 3 Ba at 2.69 to 2.84 Å"}, "shortest_distances_of_other_pairs_Å": {"Ba–Se": 3.57}, "lowest_mixture_of_other_formulas": [{"formula": "BaSeO3", "space_group": "P2_1/m", "share_of_atoms": 0.769, "formation_energy_eV_per_atom": -2.066, "structure_is_from": "the Materials Project"}, {"formula": "BaI2", "space_group": "Pnma", "share_of_atoms": 0.231, "formation_energy_eV_per_atom": -2.09, "structure_is_from": "the Materials Project"}], "energy_above_that_mixture_meV_per_atom": -2}, "structure": {"cell": {"a": 13.906, "b": 5.935, "c": 15.421, "beta": 93.04}, "sites": [["Ba", "4e", 0, 0.0369, 0.25], ["Ba", "8f", 0.2081, 0.4973, 0.8486], ["Se", "8f", 0.0999, 0.4964, 0.6336], ["I", "8f", 0.1408, 0.0034, 0.9526], ["O", "8f", 0.0165, 0.4692, 0.346], ["O", "8f", 0.1366, 0.2687, 0.6967], ["O", "8f", 0.152, 0.2876, 0.1958]], "relaxed_in": "r²SCAN", "before_relaxation": {"source": "a guess, made by putting other elements into another crystal's structure, and relaxing or resizing it with learned potentials", "space_group": "C2/c", "cell": {"a": 13.867, "b": 5.9, "c": 15.507, "beta": 93.46}, "sites": [["Ba", "4e", 0, 0.0338, 0.25], ["Ba", "8f", 0.2087, 0.4975, 0.8487], ["Se", "8f", 0.0988, 0.4969, 0.634], ["I", "8f", 0.142, 0.0036, 0.9516], ["O", "8f", 0.0177, 0.4704, 0.3448], ["O", "8f", 0.1368, 0.2688, 0.6971], ["O", "8f", 0.1512, 0.2859, 0.1963]]}}, "notes_on_the_results": {"notes": ["Through its 2 I and 6 O, Ba1 shares faces with 2 Ba, edges with 4 Ba and 2 Se, and corners with 2 Ba and 2 Se. Through its 3 I and 5 O, Ba2 shares a face with 1 Ba, edges with 6 Ba and 1 Se, and corners with 3 Ba and 3 Se. Through its 3 O, Se shares edges with 2 Ba, and corners with 4 Ba.", "The relaxed crystal is itself among the listed phases, one built by analogy with a form of Pb₃Se₂I₂O₆.", "No moments survive from a start with parallel spins.", "The band gap is indirect, from Γ to a point near k = (1, 0.31, 0). The least direct gap lies at a point near k = (1, 0.33, 0). Here k is in the reciprocal axes of the conventional cell.", "Its band edges weren't searched for again with spin–orbit coupling, so its gap with that may be too wide."]}, "run_times": {"relaxation_and_ground_state": ["The learned potential PET-MAD, first guess at the structure, which DFT may not use (26 atoms): 7 s on 4 vCPUs (AMD EPYC).", "r²SCAN single point, 2 runs (26 atoms): 8 s (80 k-points) and 23 s (16 k-points, spin-polarised) on 16 vCPUs.", "r²SCAN single point (26 atoms, 12 k-points): 25 s on 4 vCPUs (Intel Xeon).", "r²SCAN relaxation (26 atoms, 16 k-points, 6 steps): 24 s on 16 vCPUs (Intel Xeon).", "r²SCAN single point with band energies, 3 runs (26 atoms, 16 k-points): from 23 s (bands at 15 k-points) to 43 s (bands at 38 k-points) on 16 vCPUs (Intel Xeon), summing to 90 s.", "r²SCAN+SOC single point with band energies (26 atoms, 12 k-points, bands at 11 k-points): 52 s on 16 vCPUs (Intel Xeon).", "Together these used 55 vCPU-minutes."]}}